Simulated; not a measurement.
{"formula": "NiS", "space_group": "P6_3/mmc", "property": "the thermal expansion, the Grüneisen parameter, and the volume and bulk modulus when warm", "method": {"name": "quasi-harmonic phonons, starting from the crystal as relaxed in r²SCAN", "program": "The DFT code; the learned potential PET-OMat", "settings": {"functional": "r2SCAN", "axes": false}, "run_in": "r²SCAN", "by_quantity": ["bulk modulus: r²SCAN, Reuss's bound at 300 K", "Grüneisen parameter: r²SCAN, quasi-harmonic to first order, at 300 K", "heat capacity: r²SCAN, quasi-harmonic to first order, at constant pressure, with the electrons' part, if any, at 300 K", "linear thermal expansion: r²SCAN, quasi-harmonic to first order, at 300 K; a mean over directions", "mean linear thermal expansion: r²SCAN, quasi-harmonic to first order; a mean over directions"], "in_general": "Phonons at a few wavevectors are calculated with the crystal pulled and pushed, after relaxing it in the chosen functional. Grüneisen's relation gives the expansion, at the volume of 0 K. Further anharmonicity and magnetic disorder are left out. For 50 simple crystals at 300 K, PBEsol and r²SCAN were typically 5–10% off measurement, and one time in ten a quarter off (Adachi, 2009; Corruccini and Gniewek, 1961; others). The DFT code gives the forces and stresses. Our own scripts take the compliance and the phonons by finite differences, and sum over the modes. Learned potentials, on structures that they relaxed, usually guide the choice of wavevectors and swelling.", "caveats": ["Learned potentials only chose its wavevectors and screened its stability.", "Here the full approximation takes each frequency as a straight line in the strain. In our test on seven cubic crystals, a fifth to a third of its rise over the first-order value came from that simplification.", "This first-order formula was chosen here over the full quasi-harmonic one because it matched measured expansions better, and this crystal may have been among those compared."]}, "notes": ["Thermal expansion, quasi-harmonic to first order, in the DFT code with r²SCAN. The phonons are frozen waves at 4 special wavevectors, in supercells of up to 16 atoms, with the crystal pulled and pushed by up to 0.8%. The wavevectors were chosen by the learned potential PET-OMat, which gives 14.0 × 10⁻⁶/K for the mean coefficient, on a structure that the potential relaxed and DFT didn't. In our tests such a set typically missed a denser one's mean coefficient by 1%, and one time in ten by 4%."], "values": {"mean_linear_thermal_expansion_at_300_K_by_r²SCAN_in_10⁻⁶/K": 12.4, "mean_linear_thermal_expansion_from_300_to_1000_K_by_r²SCAN_in_10⁻⁶/K": 13.3, "mean_Grüneisen_parameter_at_300_K_by_r²SCAN": 1.54, "thermal_pressure_coefficient_at_300_K_by_r²SCAN_in_MPa/K": 4.12, "Reuss_bulk_modulus_at_300_K_by_r²SCAN_in_GPa": "107.6 (and 112.8 at 0 K without vibrations)", "heat_capacity_at_constant_pressure_at_300_K_by_r²SCAN_in_J/(K·mol_of_atoms)": 23.2, "volume_at_300_K_with_vibrations_by_r²SCAN_in_Å³_per_atom": "14.23 (and 14.04 without them)", "mean_linear_thermal_expansion_at_300_K_in_the_full_quasi-harmonic_approximation_by_r²SCAN_in_10⁻⁶/K": 13.2, "share_of_the_positive_part_of_the_expansion_at_300_K_that_modes_with_a_negative_Grüneisen_parameter_cancel_by_r²SCAN_in_%": 0}, "structure": {"cell": {"a": 3.466, "c": 5.395}, "sites": [["Ni", "2a", 0, 0, 0], ["S", "2c", "1/3", "2/3", 0.25]], "relaxed_in": "r²SCAN", "starting_structure": "a measured one from the Crystallography Open Database"}, "notes_on_the_results": {"notes": ["At 300 K the mean linear coefficient is 12.4 × 10⁻⁶/K. The mean coefficient is 6.9 at 100 K, 11.2 at 200 K, 12.9 at 400 K, 13.2 at 500 K, 13.4 at 700 K, 13.5 at 1000 K and 13.6 at 1300 K, and averages 13.3 from 300 to 1000 K. The modes and the stiffness are kept as at 0 K, so a real crystal's coefficient usually rises further when hot.", "At 300 K the coefficient is the mean Grüneisen parameter, 1.54, times the heat capacity, 2.68 J/(K cm³), over three times the bulk modulus, 110.4 GPa by Reuss's bound, all at the volume that zero-point motion gives at 0 K. The first two multiply to the thermal pressure coefficient, by which the pressure rises at fixed volume: 4.12 MPa/K. The full quasi-harmonic approximation, which lets the crystal soften as it swells, gives 13.2 × 10⁻⁶/K, and in insulators tends to overshoot. Here the full approximation takes each frequency as a straight line in the strain. In our test on seven cubic crystals, a fifth to a third of its rise over the first-order value came from that simplification.", "The lowest third of the modes, at 128 cm⁻¹ on average and with 85% of their kinetic energy on Ni, have a Grüneisen parameter of 1.40, and add 4.0 × 10⁻⁶/K to the mean coefficient. For the middle third (203 cm⁻¹, 53% on Ni) those are 1.66 and 4.5, and for the highest (292 cm⁻¹, 88% on S) 1.56 and 3.9. In our test, a finer set of wavevectors typically moved such a parameter by under 0.1, but by up to 0.4, and a frequency by up to 6%. No mode at these wavevectors has a negative Grüneisen parameter.", "Zero-point motion changes the static crystal's volume by +0.62%, and warming to 300 K by a further +0.72%, which makes 14.23 Å³ per atom. That takes the bulk modulus from the static crystal's 112.8 GPa to 107.6. The heat capacity at 300 K is 22.8 J/(K·mol of atoms) at constant volume, and 23.2 at constant pressure.", "The calculated modes' frequencies follow, in cm⁻¹ at the volume of 0 K, with each one's Grüneisen parameter under an even pressure in brackets. At q = (0, 0, 1/4), which stands for 6.2% of the zone: 2 × 43 (2.28), 87 (1.38), 2 × 113 (2.26), 213 (1.49), 249 (1.39), 2 × 266 (1.62), 2 × 269 (1.74), 296 (1.30). At q = (1/4, 0, 1/4), which stands for 37.5% of the zone: 93 (1.13), 94 (1.06), 134 (1.74), 144 (1.23), 154 (1.62), 190 (1.59), 214 (2.31), 249 (1.70), 267 (1.71), 281 (1.71), 293 (1.31), 308 (1.40). At q = (1/2, 0, 1/4), which stands for 18.8% of the zone: 129 (1.58), 129 (0.77), 153 (1.40), 160 (1.43), 178 (1.18), 197 (1.27), 219 (1.90), 231 (1.84), 234 (2.15), 293 (1.71), 321 (1.53), 327 (1.32). At q = (1/4, 1/4, 1/4), which stands for 37.5% of the zone: 126 (1.64), 143 (0.87), 158 (1.53), 164 (0.95), 176 (1.40), 185 (1.41), 206 (2.11), 230 (1.96), 265 (2.00), 289 (1.50), 313 (1.29), 318 (1.55). Here q is in the reciprocal axes of the conventional cell.", "In DFT the crystal is stable at the wavevectors that were calculated, near the volume that zero-point motion gives it, and hasn't been tested elsewhere. It is stable throughout the zone in the learned potential PET-OMat, on a structure that the potential relaxed and DFT didn't. Left out are defects, melting and other changes of phase, and any anharmonicity beyond the modes' shift with strain. The spins keep their order at 0 K, so what its loss does to the volume, which makes Invar and other magnets shrink, is left out too."], "on_the_method": {"caveats": ["The wavevectors were chosen by the learned potential PET-OMat, which gives 14.0 × 10⁻⁶/K for the mean coefficient, on a structure that the potential relaxed and DFT didn't. In our tests such a set typically missed a denser one's mean coefficient by 1%, and one time in ten by 4%.", "For the middle third (203 cm⁻¹, 53% on Ni) those are 1.66 and 4.5, and for the highest (292 cm⁻¹, 88% on S) 1.56 and 3.9. In our test, a finer set of wavevectors typically moved such a parameter by under 0.1, but by up to 0.4, and a frequency by up to 6%."]}}, "run_times": {"this_calculation": ["The learned potential PET-OMat, relaxation, and quasi-harmonic phonons in supercells (4-atom unit cell): 44 s on 4 vCPUs (AMD EPYC).", "r²SCAN single point, 8 runs (4 atoms, 1,152 k-points, spin-polarised): 9 to 13 s each on 4 vCPUs (AMD EPYC), summing to 88 s.", "r²SCAN single point, 22 runs (16 atoms, spin-polarised): from 53 s to 4.6 min (both of those: 245 k-points) on 16 vCPUs, summing to 40 min.", "Together these used 11 vCPU-hours."]}}